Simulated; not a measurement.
{"formula": "YbVO4", "space_group": "I4_1/amd", "property": "a calculation that gave no result", "of": "the electronic and static permittivities, Born charges and optical vibrations at Γ", "method": {"name": "the dielectric response, starting from the crystal as relaxed in r²SCANh", "program": "our DFT code", "in_general": "Perturbation theory gives the electronic permittivity and, except in most magnets, the Born charges. Where it can't take the ground state's functional, another stands in. Harmonic vibrations give the ions' part. Against measurements, r²SCAN's electronic permittivity was typically 5% off (HSE06's 2%), at worst 31% high or 66% low, and the top frequency 3%. Across 120 crystals, r²SCAN's static permittivity was typically 4% off below 20, and 21% above. Our DFT code gives the electrons' response and force constants. A repeat uses VASP. Our own scripts take slopes where runs give only forces or Berry phases, impose symmetry and sum rules, find the modes, and apply Gonze and Lee's formulas."}, "notes": ["Its times may leave out other runs that it had begun."], "structure": {"origin_choice": 2, "cell": {"a": 7.025, "c": 6.22}, "sites": [["Yb", "4a", 0, 0.75, 0.125], ["V", "4b", 0, 0.25, 0.375], ["O", "16h", 0, 0.064, 0.2006]], "relaxed_in": "r²SCANh", "starting_structure": "a calculated one from the Materials Project"}, "notes_on_the_results": {"notes": ["The electrons, or their response, did not reach self-consistency."]}, "run_times": {"this_calculation": ["Our DFT code, r²SCAN relaxation (24 atoms, 63 k-points, spin-polarised, 7 steps): 2.5 min on 16 vCPUs (AMD EPYC).", "Our DFT code, r²SCAN single point, 2 runs (spin-polarised): 65 s (12 atoms, 256 k-points) and 2.1 min (24 atoms, 128 k-points) on 16 vCPUs (AMD EPYC).", "Our DFT code, r²SCAN single point with band energies, 3 runs (12 atoms, 256 k-points, spin-polarised): from 49 s (bands at 244 k-points) to 62 s (bands at 34 k-points) on 16 vCPUs (AMD EPYC), summing to 2.7 min.", "Our DFT code, r²SCAN finite-difference Γ-point phonons with their ground state, with its SCF unconverged, 2 runs (12 atoms, 180 k-points, spin-polarised): 4.4 to 11 min each on 16 vCPUs.", "Together these used 6.5 vCPU-hours."]}}